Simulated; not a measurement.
{"property": "capture of carriers at a defect's level", "host": "monoclinic HfO₂", "formula": "HfO2", "space_group": "P2_1/c", "defect": "Co on a site of Hf", "symbol": "Co_Hf", "level": "(+2/+1)", "method": "Every value is calculated by DFT, and not measured, in our plane-wave PAW DFT code. Each is under its method's name: the screened hybrid HSE06; DD-r²SCAN, which is r²SCAN with a share of 1/ε∞ = 0.22 of unscreened exact exchange; the middle-range hybrid HISS; or plain r²SCAN, whose gap is too narrow. The cell has 144 sites, on r²SCAN's lattice, with one mean-value k-point and smooth cutoffs centred on 510 eV (HSE06 and HISS) and 540 eV (DD-r²SCAN and r²SCAN). Each charge's start came from a search of many sites, shapes and spins in r²SCAN and HSE06. HSE06 relaxed those starts. To find two states that a downhill path joins, one charge's structure is then given the other charge and relaxed. Each method relaxed both states at those spins, and followed each along the line through the minima, with closed shells kept unpolarised. Lower electronic states were searched for at both minima's structures, and not at the other points. The points take a looser SCF tolerance than the default, which moved a test's energy by under 0.2 meV. Where the carrier leaves its orbital on the defect, the difference of the two curves is extended as a straight line. Levels have Kumagai and Oba's correction (Phys. Rev. B 89, 195205), and count from that method's own band edges. The ions beyond the cell are added, as a second vibration that a point charge displaces, to the relaxation energies, Huang–Rhys factors, light, barriers and cross-sections. Cross-sections follow Alkauskas, Yan and Van de Walle (Phys. Rev. B 90, 075202), on each method's anharmonic curves. All take HSE06's electron–phonon coupling with the bands within 26 meV of the edge, uncorrected for the cell's charge, and a point charge's Sommerfeld factor at HSE06's harmonic mean mass. That analysis is by our own code. There is no spin–orbit coupling, dispersion term, vibrational entropy or narrowing of the gap by vibrations.", "lab_check": {"result": "This kind missed most of the marks that were set before it was compared with measurements. Only its levels passed. The figures are HSE06's, mostly for Si, Ge and GaN, and no gate oxide or silicon nitride was checked.", "levels": "Passed in HSE06 and DD-r²SCAN, and missed in the other two. 55 of 57 were found, and missed by 0.13 eV on average (10% of the gap), and by up to 0.67. DD-r²SCAN's missed by 0.13, HISS's by 0.18 and r²SCAN's by 0.28. Differences within a host missed by 0.14 eV, which is 90% of their mean size, though those over 0.2 eV had the right sign in 93% of pairs. The only three in oxides (Ga₂O₃ and ZnO) were all about 0.4 eV too shallow (34 to 71% of their depth). HSE06's gaps of GaN and AlN are 8% too narrow, and the other hybrids' 5 to 16% too wide. Oxides' gaps may be further off.", "relaxation_energies": "Missed. 20 were too large by 0.17 eV on average (53% of the measured mean), as an offset and not a factor, and the other hybrids' were larger still. In GaN about 0.07 eV of that comes from how the measured ones are defined. Changes within a host were good to 28%, and those over 0.1 eV had the right sign in 96% of pairs. Ten phonon energies were 37% too low, largely as they leave out the ions beyond the cell.", "light": "Missed. All 16 energies were too low, by 0.45 eV on average (17%; DD-r²SCAN's missed by 12% and HISS's by 11%) and by up to 1.3 in ZnO, though changes over 0.2 eV within a host all had the right sign. Ten widths in GaN were within 11% on average, but their order was unreliable.", "cross_sections": "Missed badly. 30 of 44 got a value. The 16 that release under three times their relaxation energy were off by a median factor of 10, and by up to 10⁵. The other 14 were off by a median factor of about 6,000, and by up to 10¹⁰ or more, nearly all too low, as were all 7 at attractive centres.", "barriers": "Missed. The cross-sections' own had a value for only 11, which missed by 0.02 eV on average, or as much as their size. Of the 16 classical barriers on the curves, 8 were under 0.1 eV, and the rest were 0.12 to 2.3 eV. So a high barrier or a small cross-section here doesn't show that the real capture is slow."}, "known_error": "A random sample, of 69 levels of 25 defects, was repeated in HSE06 in a cell about twice as large, at one k-point. In gaps over 2 eV the levels moved by 0.3% of the gap on average, the relaxation energies by 1.5% of their mean and the barriers by 5% of theirs. In narrower gaps those were 1.3%, 7% and 27%, the last mostly in a few cases. Cross-sections typically moved under twofold, but at worst by over 10⁵ (in Ge). By the later, fuller set of those repeats, about one in nine distances between the minima, and one in seven Huang–Rhys factors, moved by 10% or more. Searching 26 crossings in all coordinates changed their barriers by about 20% of their mean, and lowered 5 by over 0.1 eV. In a small cell, VASP's HSE06 repeated 172 sums of the two relaxation energies to 0.3% of their mean in the wider gaps, and to 0.5% in the narrower. In one more it ended in another electronic state, and was 55% higher. A barrier that rests on an extended curve is rough. Searching 47 defects again, with three times the random moves, found a state that was over 0.1 eV lower at 5 of their 154 stable charges (3%), all in oxides.", "definitions": "Q is the mass-weighted distance along the straight line from the higher charge's minimum (x = 0) to the lower's (x = 1). A charge's relaxation energy is its energy at the other's structure above its own minimum. Its phonon energy is from the cell's curvature along Q about that minimum, and its Huang–Rhys factor counts the phonons in its relaxation. A barrier on the curves is the least classical energy at which the two states meet, with the carrier at its band's edge. Tunnelling or a crossing off the line can make a real activation energy far lower, and a repulsive centre's field adds to it. Marcus's is (released − λ)²/4λ, for the mean relaxation energy λ, where the two are within twofold. A capture is inverted if it releases more than the final charge's relaxation energy. Light's energies are vertical ones, between the level and that band's edge. They're given where they lie in the gap and both charges keep the carrier on the defect, and don't show that it glows. A width is at half height, for a Gaussian. It takes one vibration along the line for all those in the cell, and so is narrower than they would give wherever soft and stiff ones both take part. A cross-section is for direct capture by many phonons alone, into one final structure, and is the coefficient over √(3kT/m), with the density-of-states mass. It leaves out capture through excited or hydrogen-like states, other vibrations, Auger capture and light, so a real one can be far larger. The carrier is taken to be in its band, though many oxides trap holes by themselves. A host's atom between the sites, with an empty site beside it, has sometimes just swung aside by about 1 Å, with its bonds whole. A small v is a vacancy.", "notes_with_values_in_HSE06_unless_they_name_another_method": ["In this host HSE06 traps a hole with no defect, about 0.11 eV from its band's edge. So a defect binds one only by as much as its level is deeper than that.", "Some of these results are doubtful; see the notes after them."], "band_gap_eV": {"HSE06": 5.72, "DD-r²SCAN": 6.58, "HISS": 6.58, "r²SCAN": 4.59}, "level_above_valence_band_eV": {"HSE06": 0.16, "DD-r²SCAN": 0.64, "HISS": 0.66, "r²SCAN": -0.18}, "distance_between_the_minima_u½Å": {"HSE06": 3.2, "DD-r²SCAN": 3.41, "HISS": 3.56, "r²SCAN": 2.25}, "longest_move_of_an_atom_Å": {"HSE06": 0.15, "DD-r²SCAN": 0.16, "HISS": 0.17, "r²SCAN": 0.13}, "part_of_each_relaxation_energy_from_ions_beyond_the_cell_eV": 0.28, "states": [{"charge": 2, "net_spin_μB": 3, "structure_in_HSE06": "One Co lies 0.37 Å from a 7-fold site of Hf, with 6 O at 1.81 to 2.04 Å.", "relaxation_is_a_rough_one_from_an_extended_curve_in": "HSE06, DD-r²SCAN, HISS and r²SCAN", "relaxation_energy_eV": {"HSE06": 0.95, "DD-r²SCAN": 1.18, "HISS": 1.3, "r²SCAN": 0.54}, "phonon_energy_meV": {"HSE06": 25, "DD-r²SCAN": 26, "HISS": 27, "r²SCAN": 23}, "Huang_Rhys_factor": {"HSE06": 30.0, "DD-r²SCAN": 38.0, "HISS": 42.0, "r²SCAN": 15.0}}, {"charge": 1, "net_spin_μB": 2, "structure_in_HSE06": "One Co lies 0.35 Å from a 7-fold site of Hf, with 6 O at 1.82 to 2.04 Å.", "relaxation_energy_eV": {"HSE06": 1.23, "DD-r²SCAN": 1.34, "HISS": 1.44, "r²SCAN": 0.63}, "phonon_energy_meV": {"HSE06": 29, "DD-r²SCAN": 28, "HISS": 29, "r²SCAN": 28}, "Huang_Rhys_factor": {"HSE06": 37.0, "DD-r²SCAN": 41.0, "HISS": 44.0, "r²SCAN": 16.0}}], "electron_capture": {"reaction": "Co_Hf(+2) + e⁻ → Co_Hf(+1)", "centre": "attractive", "energy_released_eV": {"HSE06": 5.56, "DD-r²SCAN": 5.94, "HISS": 5.91, "r²SCAN": 4.77}, "barrier_rests_on_an_extended_curve_in": "HSE06, DD-r²SCAN, HISS and r²SCAN", "barrier_on_the_curves_eV": {"HSE06": "over 2.5", "DD-r²SCAN": "over 2.5", "HISS": "over 2.5", "r²SCAN": "over 2.5"}, "Marcus's_barrier_eV": {"HSE06": "over 2.5", "DD-r²SCAN": "over 2.5", "HISS": "over 2.5", "r²SCAN": "over 2.5"}, "emitted_light_eV": {"HSE06": 4.33, "DD-r²SCAN": 4.6, "HISS": 4.47, "r²SCAN": 4.14}, "its_width_at_0_K_eV": {"HSE06": 0.54, "DD-r²SCAN": 0.54, "HISS": 0.55, "r²SCAN": 0.41}, "doubts_on_the_cross_section": "In HSE06 the capture releases over three times its relaxation energy, where one vibration gives far too little, and other routes usually take over. An attractive centre often captures much faster through its hydrogen-like states.", "direct_multiphonon_cross_section_at_300_K_cm²": {"HSE06": "under 1e-24", "DD-r²SCAN": "under 1e-24", "HISS": "under 1e-24", "r²SCAN": "under 1e-24"}, "in_HSE06": {"coupling_eV_per_u½Å": 0.0089, "coupling_taken_at": "Co_Hf(+2)", "Sommerfeld_factor_at_300_K": 21.0}}, "hole_capture": {"reaction": "Co_Hf(+1) + h⁺ → Co_Hf(+2)", "centre": "repulsive", "energy_released_eV": {"HSE06": 0.16, "DD-r²SCAN": 0.64, "HISS": 0.66, "r²SCAN": -0.18}, "barrier_rests_on_an_extended_curve_in": "HSE06, DD-r²SCAN and r²SCAN", "barrier_on_the_curves_eV": {"DD-r²SCAN": 0.07, "HISS": 0.09}, "Marcus's_barrier_eV": {"HSE06": 0.2, "DD-r²SCAN": 0.08, "HISS": 0.09, "r²SCAN": 0.25}, "absorbed_light_that_frees_the_carrier_eV": {"HSE06": 1.39, "DD-r²SCAN": 1.98, "HISS": 2.11, "r²SCAN": 0.45}, "direct_multiphonon_cross_section_at_300_K_cm²": {"HSE06": 2.7e-19, "DD-r²SCAN": 2.4e-17, "HISS": 1.1e-17, "r²SCAN": 3.4e-21}, "its_range_among_the_hybrids_in_decades": 1.9, "in_HSE06": {"coupling_eV_per_u½Å": 0.072, "coupling_taken_at": "Co_Hf(+2)", "Sommerfeld_factor_at_300_K": 0.0014, "coefficient_at_300_K_cm³_per_s": 1.8e-12, "cross_section_cm²": {"150 K": 8.7e-22, "450 K": 3.5e-18}, "its_activation_energy_near_300_K_eV": 0.18}}, "agreement_between_methods": {"the_level_lies": {"in the gap's lower half": "HSE06, DD-r²SCAN and HISS", "outside the gap": "r²SCAN"}, "the_lower_barrier_on_the_curves_is": {"the hole's": "HSE06, DD-r²SCAN, HISS and r²SCAN"}, "the_electron's_capture_is": {"inverted": "HSE06, DD-r²SCAN, HISS and r²SCAN"}, "the_hole's_capture_is": {"not inverted": "HSE06, DD-r²SCAN, HISS and r²SCAN"}, "range_of_λ_among_the_hybrids_as_percent_of_its_mean": 23}, "atoms_in_HSE06": {"orbital_that_takes_the_carrier": "By Löwdin's projections at x = 0.5 and one k-point, which can make like atoms differ, it has 52% on O10 (mostly p), 8% on O13 (mostly p), 8% on O9 (mostly p), 6% on O11 (mostly p) and 5% on O8 (mostly p), and 11% on the half of the atoms that is furthest from the defect.", "bonds_and_near_distances_that_change_most_Å_from_+2_to_+1": ["Hf1–O10 2.224 → 2.093", "Hf2–O10 2.243 → 2.120", "Hf3–O10 2.148 → 2.042", "Hf3–O14 2.087 → 2.175", "Hf3–O12 2.166 → 2.253", "Hf1–O7 2.027 → 2.107"], "columns": "atom | place at x = 0, in Å from the defect's middle | move to x = 1, in Å | moments at x = 0 and 1, in μB | Bader charges likewise", "nearest_atoms": ["Co1 | 0.00 0.00 0.00 | -0.01 0.02 0.00 | 1.17 1.19 | 1.76 1.76", "O1 | 1.56 -0.91 0.04 | 0.00 0.02 -0.01 | 0.04 0.03 | -1.15 -1.16", "O2 | 0.68 0.82 1.52 | -0.01 0.00 0.00 | -0.04 -0.04 | -1.15 -1.15", "O3 | -1.02 -1.31 0.91 | -0.01 0.01 0.00 | -0.06 -0.06 | -1.23 -1.23", "O4 | 1.00 1.41 -0.94 | -0.01 0.01 0.00 | 0.83 0.82 | -0.72 -0.72", "O5 | -1.48 1.16 0.56 | -0.02 0.03 0.01 | -0.01 -0.02 | -1.28 -1.27", "O6 | -0.70 -1.08 -1.58 | -0.01 0.01 0.00 | -0.02 -0.02 | -1.28 -1.28", "O7 | -1.30 1.43 -2.15 | -0.02 0.01 0.01 | 0.01 0.01 | -1.34 -1.35", "Hf1 | -2.18 2.66 -0.80 | -0.07 0.09 0.03 | 0.01 0.00 | 2.78 2.78", "O8 | -3.97 1.71 -1.00 | -0.01 -0.02 -0.03 | 0.03 0.00 | -1.34 -1.36", "O9 | -3.08 3.56 -2.53 | 0.01 -0.04 -0.07 | 0.05 0.00 | -1.33 -1.35", "O10 | -3.54 4.22 0.00 | 0.08 0.05 0.00 | 0.74 0.00 | -0.87 -1.36", "O11 | -3.95 6.79 -1.02 | -0.03 0.09 0.01 | 0.04 0.00 | -1.34 -1.36", "O12 | -6.32 6.44 -1.91 | 0.02 -0.02 -0.01 | 0.00 0.00 | -1.41 -1.41", "O13 | -3.88 3.47 2.54 | -0.01 -0.01 0.08 | 0.07 0.00 | -1.33 -1.36", "Hf2 | -2.68 5.00 1.92 | -0.03 -0.06 -0.06 | 0.00 0.00 | 2.78 2.77", "O14 | -6.77 6.52 0.70 | 0.03 -0.02 -0.01 | 0.00 0.00 | -1.40 -1.41", "Hf3 | -5.29 5.43 -0.29 | 0.14 -0.06 0.01 | 0.00 0.00 | 2.77 2.78"]}, "curves_in_HSE06": {"columns": "x | Q in u½Å | the cell's energy in eV above its own minimum, of Co_Hf(+2) | of Co_Hf(+1). Brackets mark a point that the curve leaves out, as one charge's electrons are changing their state there or before it, and a dash one that wasn't obtained.", "points": ["-1.78 | -5.69 | 2.600 | –", "-1.31 | -4.20 | 1.401 | –", "-0.87 | -2.78 | 0.607 | –", "-0.45 | -1.45 | 0.162 | (1.248)", "0.00 | 0.00 | 0.000 | 0.943", "0.25 | 0.80 | 0.044 | 0.537", "0.50 | 1.60 | 0.158 | 0.242", "0.75 | 2.40 | (0.283) | 0.061", "1.00 | 3.20 | (0.335) | 0.000", "1.38 | 4.41 | (0.488) | 0.146", "1.76 | 5.65 | (0.928) | 0.609", "2.15 | 6.88 | (1.701) | 1.410", "2.54 | 8.14 | (2.871) | 2.612"]}, "host_crystal": {"primitive_cell_Å": ["5.1136 0.0000 -0.0068", "0.0000 5.1816 0.0000", "-0.8647 0.0000 5.2237"], "supercell_matrix": [[-1, 2, -1], [1, 2, 1], [2, -1, -1]], "nearest_image_Å": 12.4, "means_over_directions_in_r²SCAN": {"optical_permittivity": 4.55, "static_permittivity": 17.6, "mean_longitudinal_optical_phonon_meV": 83}, "masses_of_one_band_and_valley_in_HSE06": {"electron": {"density_of_states": 1.6, "harmonic_mean": 1.3}, "hole": {"density_of_states": 3.1, "harmonic_mean": 2.7}}}, "notes_on_the_results": {"notes_with_values_in_HSE06_unless_they_name_another_method": ["This Co_Hf(+2) lies 0.16 eV above the lowest that was found at that charge, and so is metastable. The level between the two charges' lowest states is at 0.32 eV from the valence band's edge.", "The search for starts, in HSE06 or r²SCAN, met a state well under its own lowest Co_Hf(+2), at this charge or another, in which the host had rearranged further or another defect had formed. That state wasn't taken as a start.", "The search for starts, in HSE06 or r²SCAN, met a state well under its own lowest Co_Hf(+1), at this charge or another, in which the host had rearranged further or another defect had formed. That state wasn't taken as a start.", "In the search for starts Co_Hf(+1) had another spin within 0.1 eV, so its spin is undecided.", "In DD-r²SCAN and HISS Co_Hf(+1) changes its electronic state on the way to the conduction band, probably as its remaining hole hops to the carrier's atom. Its curve is extended from before that change.", "In DD-r²SCAN the curves leave out one or more points at or between the minima, from where the energy or slope breaks from their trend, so barriers beyond that are less sure.", "In r²SCAN the level lies outside the gap, so one of the two charges would give up its carrier to a band.", "With no defect, this host traps two holes in HSE06 as an O–O bond, and this level is little deeper than that, if at all. "]}, "run_times": ["HSE06 relaxation and search for lower electronic states in our DFT code, 4 runs (144 atoms): 79 to 110 s each on one H100.", "HSE06 in our DFT code: both charges' relaxations, the points of both curves, and the searches for lower electronic states (144 atoms): 566 s on one H100.", "HSE06 relaxation of the perfect supercell, and band edges in the primitive cell, in our DFT code (144 atoms): 19 s on one H200.", "HSE06 electron–phonon couplings with the band edges in our DFT code (144 atoms): 158 s on one H100.", "DD-r²SCAN in our DFT code: both charges' relaxations, the points of both curves, and the searches for lower electronic states (144 atoms): 724 s on one H100.", "DD-r²SCAN relaxation of the perfect supercell, and band edges in the primitive cell, in our DFT code (144 atoms): 17 s on one H200.", "HISS in our DFT code: both charges' relaxations, the points of both curves, and the searches for lower electronic states (144 atoms): 706 s on one H100.", "HISS relaxation of the perfect supercell, and band edges in the primitive cell, in our DFT code (144 atoms): 49 s on one H200.", "r²SCAN in our DFT code: both charges' relaxations, the points of both curves, and the searches for lower electronic states (144 atoms): 2,411 s on 32 vCPUs (AMD EPYC).", "r²SCAN relaxation of the perfect supercell, and band edges in the primitive cell, in our DFT code (144 atoms): 20 s on 32 vCPUs (AMD EPYC)."]}